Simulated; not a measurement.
{"formula": "VSe2", "space_group": "P6_3/mmc", "property": "magnetic ground state among collinear orders", "method": {"name": "r²SCAN+rVV10", "program": "dft", "known_error": "On metals of V to Ni other than oxides and halides in our tests, it told rightly whether a magnet has a net moment or is an antiferromagnet in 82 of 96, made strong magnets' net moments 14% too large on average, and gave moments to 13 of 22 that have no magnetic order. Its competing phases and elements may have used any of our builds. Put on one zero, their energies agreed within 0.13 meV per atom in nine of ten, but about one magnetic run in fifty ended in another state."}, "notes": ["The moments are spins alone, and a site's is that within a sphere whose radius is about 0.4 of its atom's shortest bond.", "A label such as V1 counts that element's sites, in the structure's order.", "The polarisation is averaged over about 0.1 eV.", "Moments that are too large can reverse the polarisation's sign, as they do in iron.", "In our tests, without rVV10, r²SCAN made most magnetic metals' net moments too large, a few by over half. A weak moment can be several times too large, and even a large one may not be real.", "Without a U, r²SCAN+rVV10 can turn an insulating sulfide or selenide with moments into a metal, as r²SCAN did GaV₄S₈ in our tests, though most such metals had no gap in HSE06 either."], "caution": "Some of these results are doubtful; see the notes after them.", "values": {"magnetic_order": "ferrimagnetic", "kind_of_order_is_decided_in_this_method": false, "net_moment_μB_per_formula_unit": 0.01, "magnetisation_T": 0.002, "site_moments_μB": {"V1": 1.19, "V2": -1.09, "Se1": -0.12, "Se2": 0.09}, "spin_polarisation_at_fermi_level_percent": 34, "list_of_orders": [{"order": "the ground state's order (spins opposed in none of the V1–V1 pairs at 3.37 Å and all of the V1–V2 pairs at 6.26 Å)", "energy_meV_per_magnetic_atom": -1.1}, {"order": "spins opposed in none of the V1–V1 pairs at 3.37 Å and half of the V1–V2 pairs at 6.26 Å", "energy_meV_per_magnetic_atom": -0.6}, {"order": "parallel spins", "energy_meV_per_magnetic_atom": 0}]}, "structure": {"cell": {"a": 3.37, "c": 25.029}, "sites": [["V", "2a", 0, 0, 0], ["V", "2b", 0, 0, 0.25], ["Se", "4f", "1/3", "2/3", 0.0618], ["Se", "4f", "1/3", "2/3", 0.6873]], "relaxed_in": "r²SCAN+rVV10", "starting_structure": "a calculated one from the Alexandria database"}, "ground_state": {"method": "r²SCAN+rVV10", "program": "dft", "energy_above_hull_meV_per_atom": 10}, "notes_on_the_results": {"notes": ["By their coarse meshes of k-points, the list's energies can be several meV off.", "The magnetic order is undecided, since the lowest states are too close to rank with confidence. One of them has a net moment of 1.0 μB per formula unit, and the values are for another. Spins are parallel out to 5.84 Å, and opposed in all of the V1–V2 pairs at 6.26 Å and in none of the V1–V1 pairs at 6.74 Å.", "This is the lowest state found from 13 collinear starts. The list's distances and energies, per V, are from rougher runs with fewer k-points, on the structure relaxed from parallel spins. With the two compared states relaxed and with the full k-points, this state lies 1.1 meV per V below parallel spins. The list leaves out further states, from +41 up."]}}